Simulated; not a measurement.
{"material": "amorphous SiO₂/largely crystalline HfO₂ with an oxide layer of 50% Hg and 50% Sc", "family": "dipole layers between amorphous silica and largely crystalline hafnia", "design": {"dopant": "Sc", "codopant": "Hg", "share": 50}, "added_cations_1e14_per_cm2": {"Hg": 3.63, "Sc": 3.63}, "method": "Learned potentials made this structure. NEP89 quenched the two films, and PET-MAD relaxed them, and then, with every mass set to 25 u, melted the middle of the stack at 5000 K, held it at 3200 K for 4.5 ps, cooled it to 1400 K in 9 ps and then to 100 K, and relaxed it. r²SCAN at 500 eV (PAW, Γ point, dipole correction) then relaxed it for up to 12 steps, towards 0.12 eV/Å. Atoms tagged 0 stayed where the potentials put them, and those tagged 2 moved as one body. The undoped stacks' and crystalline oxides' values were calculated beforehand in the DFT code, with the same PAW files. A threshold shift is the vacuum step of a blank, which is the same stack with a layer of HfO₂, less this stack's.", "check_against_measurements": "This method missed its check: for six elements, differences between mean shifts were 0.32 V off, where 0.25 was allowed and predicting no change gives 0.44. That supports a large change's direction, and not its size. The other quantities are unchecked. No measured shift was compared for Hg. Measured with Sc alone, in other stacks: −0.05 V for a whole film of its oxide, with fixed charge taken out (Adachi et al., ECS Transactions 11(4), 157, 2007).", "limits": "There is no silicon channel, gate metal or fixed charge, and the layer was put at the interface by hand. The potentials have no explicit long-range electrostatics. PET-MAD's energies favour large dipoles more than r²SCAN's do, so it probably exaggerates differences between layers. The slab's free faces can set its gap. The melt's height is fixed by an assumed volume for each oxide, which the added thickness mostly repeats.", "note": "This is one small glass. Its step scatters from glass to glass by 0.6 to 1.2 V, depending on the layer, so only the mean of many is a prediction. A state's shares are as the DFT code divides it among the atoms, and another division would give other shares.", "zero_of_the_shifts": "The blank only adds HfO₂ to HfO₂, which should shift nothing, yet its vacuum step lies 0.26 ± 0.05 V from that of the stack with no layer, for an unknown cause. So the zero of these shifts is unsure by about that much, and those from the blank were mostly more negative than the measured ones.", "r2SCAN": {"vacuum_step_hafnia_less_silica_eV": -2.122, "slab_gap_eV": 2.612, "highest_filled_state_shares": {"O": 0.9, "Si": 0.03, "Hf": 0.0, "Sc": 0.0, "Hg": 0.07}, "lowest_empty_state_shares": {"O": 0.48, "Si": 0.02, "Hf": 0.03, "Sc": 0.05, "Hg": 0.43}, "threshold_shift_V": 1.206, "largest_force_left_eV_per_angstrom": 0.092, "dopants": {"Hg": {"effective_coordination_number": 2.36, "oxygen_bond_angstrom": 2.089, "share_of_its_oxygens_on_Si": 0.56, "share_of_its_oxygens_on_Hf": 0.22}, "Sc": {"effective_coordination_number": 4.34, "oxygen_bond_angstrom": 2.047, "share_of_its_oxygens_on_Si": 0.4, "share_of_its_oxygens_on_Hf": 0.53}}, "Si_O_Si_bridges": 39, "oxygens_on_one_Si": 18, "O_O_bonds": 0}, "structure_from_the_learned_potentials": {"cell_angstrom": [10.5, 10.5, 29.0], "elements": "O O O O O O O O O O Si O O Si O Si O Si Si Si O O Si O Si Si O O O O O O O O O Si Si Si Si O O O O Si Si Si Si O O O O O O Si O Si Si Si O Si Si O O O Si O O O O O O O O O Hf O O Hf O O O O Hf Hf O Hf Hf O O O O O O O Hf Hf Hf O O O Hf O O O O Hf O O O O O Hf Hf O O O O Hf O O O Hf Hf O O Hf Hf O O O Hf O Hf O O Hf Hf O Hf O Hf O O O Sc Hg O O O O Sc O Hg O Sc Sc Hg O O Hg O O", "tags": "111111010110011001101100110001111110100000001100101011010100010101000000212212122222111121121111122112211112221212222211212122112222211111212211111111111111111111", "positions_angstrom": [[2.83, 7.046, 12.666], [7.946, 4.035, 15.356], [9.796, 9.486, 11.096], [1.298, 0.471, 10.026], [10.301, 4.813, 10.877], [0.239, 7.788, 12.79], [4.453, 9.65, 6.814], [0.697, 1.789, 13.093], [8.537, 1.467, 6.365], [8.892, 6.977, 10.843], [4.406, 6.572, 12.513], [7.376, 3.233, 5.052], [0.946, 4.693, 7.054], [4.892, 3.436, 12.932], [6.018, 0.078, 10.656], [6.876, 3.673, 8.976], [5.668, 2.308, 6.577], [7.047, 4.939, 16.343], [0.321, 1.716, 9.597], [7.638, 4.477, 6.093], [7.657, 4.649, 10.051], [6.981, 2.128, 9.438], [7.037, 1.801, 5.838], [3.736, 7.984, 8.873], [1.336, 5.713, 16.577], [0.62, 9.486, 10.145], [4.227, 7.091, 6.466], [0.634, 2.072, 6.646], [2.06, 8.692, 6.947], [8.06, 8.579, 12.717], [4.351, 4.945, 12.664], [3.434, 5.452, 9.458], [8.582, 0.999, 13.087], [9.923, 2.108, 10.881], [1.733, 8.524, 10.812], [10.15, 5.696, 7.078], [9.381, 8.107, 11.897], [1.544, 3.213, 7.383], [5.978, 0.838, 9.224], [6.539, 0.26, 5.46], [0.088, 8.867, 8.78], [5.784, 6.479, 8.443], [7.687, 3.846, 7.591], [4.573, 2.698, 7.703], [7.853, 4.257, 13.704], [4.487, 6.666, 9.476], [0.469, 8.68, 7.198], [9.09, 5.178, 5.953], [4.954, 6.949, 11.011], [5.279, 3.87, 8.618], [4.229, 2.852, 14.313], [10.352, 9.984, 6.422], [10.348, 6.17, 16.176], [9.717, 2.093, 12.536], [9.738, 0.863, 8.552], [1.796, 8.273, 12.435], [5.798, 6.813, 6.836], [9.068, 5.522, 10.119], [4.536, 1.378, 8.659], [9.944, 0.983, 6.952], [3.575, 8.362, 7.284], [6.514, 3.496, 13.12], [6.461, 5.6, 6.006], [5.314, 7.297, 13.61], [6.073, 9.755, 6.677], [6.291, 10.194, 14.129], [9.519, 5.755, 8.571], [6.605, 8.215, 6.525], [3.15, 3.108, 7.043], [6.627, 10.364, 8.093], [1.504, 2.949, 8.971], [10.481, 7.232, 6.681], [4.558, 1.374, 22.13], [2.822, 0.096, 20.268], [1.056, 8.095, 23.52], [1.054, 9.349, 21.937], [8.445, 2.306, 18.833], [6.305, 5.511, 22.419], [2.854, 2.79, 20.1], [1.058, 6.624, 22.132], [6.304, 4.136, 23.89], [8.052, 9.351, 21.937], [9.806, 5.512, 22.42], [4.558, 2.844, 23.521], [5.494, 4.669, 16.012], [1.156, 4.061, 19.785], [2.798, 1.396, 18.575], [8.03, 10.294, 18.2], [8.055, 6.627, 22.13], [8.097, 7.492, 18.64], [2.804, 5.347, 20.286], [1.059, 4.098, 21.94], [2.731, 8.138, 19.855], [6.172, 2.77, 19.812], [9.223, 7.624, 16.949], [1.057, 9.33, 19.713], [3.855, 3.574, 16.102], [2.808, 1.696, 23.947], [2.805, 4.137, 23.898], [4.208, 2.884, 17.978], [7.94, 3.959, 19.766], [9.801, 1.698, 23.947], [2.808, 6.948, 23.948], [4.562, 5.413, 18.402], [9.791, 10.314, 20.255], [6.557, 1.243, 18.43], [9.726, 1.08, 16.174], [6.305, 9.388, 23.895], [8.056, 1.379, 22.121], [4.556, 6.626, 22.128], [4.698, 7.928, 18.21], [9.803, 0.261, 22.421], [3.018, 6.682, 18.543], [6.304, 6.945, 23.947], [9.806, 6.947, 23.946], [4.562, 9.35, 21.935], [4.553, 4.099, 21.939], [2.805, 0.262, 22.42], [0.884, 2.541, 18.53], [9.771, 4.806, 20.196], [1.055, 1.374, 22.137], [4.571, 9.294, 19.785], [4.557, 8.095, 23.519], [1.354, 5.335, 18.212], [2.806, 9.388, 23.889], [8.056, 2.845, 23.516], [4.516, 3.928, 19.8], [6.333, 5.324, 20.285], [8.056, 4.103, 21.934], [6.31, 1.694, 23.944], [8.055, 8.096, 23.521], [9.804, 4.139, 23.891], [6.308, 0.259, 22.419], [2.088, 4.46, 15.871], [3.032, 1.455, 16.285], [6.24, 6.662, 18.689], [7.993, 9.178, 19.84], [2.374, 6.958, 16.681], [1.056, 2.847, 23.524], [6.407, 0.016, 20.246], [2.807, 5.509, 22.424], [9.801, 9.389, 23.892], [6.231, 8.04, 20.172], [0.007, 8.246, 18.417], [7.098, 10.363, 12.288], [4.676, 0.449, 15.236], [4.633, 0.293, 18.413], [8.502, 8.865, 15.604], [6.65, 1.332, 16.464], [7.825, 5.85, 13.522], [7.128, 7.528, 14.256], [7.358, 4.791, 17.962], [1.649, 5.283, 10.287], [9.128, 3.522, 13.045], [9.922, 1.099, 18.107], [8.066, 0.378, 15.333], [1.214, 1.425, 15.077], [1.282, 0.07, 18.185], [2.271, 9.658, 13.144], [3.222, 0.787, 12.304], [7.304, 6.58, 16.273], [4.409, 2.364, 11.806]]}, "structure_after_r2SCAN": {"cell_angstrom": [10.5, 10.5, 29.0], "elements": "O O O O O O O O O O Si O O Si O Si O Si Si Si O O Si O Si Si O O O O O O O O O Si Si Si Si O O O O Si Si Si Si O O O O O O Si O Si Si Si O Si Si O O O Si O O O O O O O O O Hf O O Hf O O O O Hf Hf O Hf Hf O O O O O O O Hf Hf Hf O O O Hf O O O O Hf O O O O O Hf Hf O O O O Hf O O O Hf Hf O O Hf Hf O O O Hf O Hf O O Hf Hf O Hf O Hf O O O Sc Hg O O O O Sc O Hg O Sc Sc Hg O O Hg O O", "tags": "111111010110011001101100110001111110100000001100101011010100010101000000212212122222111121121111122112211112221212222211212122112222211111212211111111111111111111", "positions_angstrom": [[2.741, 6.998, 12.628], [7.797, 3.9, 15.119], [9.763, 9.492, 11.078], [1.286, 0.478, 10.033], [10.309, 4.796, 10.863], [0.2, 7.8, 12.786], [4.453, 9.65, 6.814], [0.587, 1.729, 12.971], [8.537, 1.467, 6.365], [8.909, 6.965, 10.81], [4.304, 6.501, 12.48], [7.376, 3.233, 5.052], [0.946, 4.693, 7.054], [4.776, 3.355, 12.72], [5.945, 0.05, 10.634], [6.876, 3.673, 8.976], [5.668, 2.308, 6.577], [6.904, 4.796, 16.102], [0.321, 1.72, 9.57], [7.638, 4.477, 6.093], [7.661, 4.642, 10.052], [6.978, 2.124, 9.448], [7.037, 1.801, 5.838], [3.736, 7.984, 8.873], [1.226, 5.519, 16.267], [0.598, 9.496, 10.141], [4.227, 7.091, 6.466], [0.634, 2.072, 6.646], [2.06, 8.692, 6.947], [8.024, 8.527, 12.656], [4.213, 4.874, 12.61], [3.407, 5.443, 9.389], [8.491, 0.959, 12.998], [9.853, 2.108, 10.794], [1.698, 8.524, 10.804], [10.15, 5.696, 7.078], [9.366, 8.095, 11.86], [1.544, 3.213, 7.383], [5.978, 0.838, 9.224], [6.539, 0.26, 5.46], [0.088, 8.867, 8.78], [5.784, 6.479, 8.443], [7.687, 3.846, 7.591], [4.573, 2.698, 7.703], [7.707, 4.184, 13.481], [4.469, 6.648, 9.451], [0.469, 8.68, 7.198], [9.09, 5.178, 5.953], [4.9, 6.892, 11.003], [5.279, 3.87, 8.618], [4.201, 2.648, 14.092], [10.352, 9.984, 6.422], [10.223, 5.97, 15.914], [9.612, 2.055, 12.428], [9.738, 0.863, 8.552], [1.758, 8.256, 12.416], [5.798, 6.813, 6.836], [9.074, 5.504, 10.109], [4.536, 1.378, 8.659], [9.944, 0.983, 6.952], [3.575, 8.362, 7.284], [6.4, 3.414, 12.847], [6.461, 5.6, 6.006], [5.179, 7.214, 13.606], [6.073, 9.755, 6.677], [6.225, 10.026, 14.01], [9.519, 5.755, 8.571], [6.605, 8.215, 6.525], [3.15, 3.108, 7.043], [6.627, 10.364, 8.093], [1.504, 2.949, 8.971], [10.481, 7.232, 6.681], [4.444, 1.194, 21.857], [2.712, -0.06, 20.005], [0.942, 7.915, 23.247], [0.939, 9.169, 21.663], [8.341, 2.143, 18.627], [6.19, 5.331, 22.146], [2.747, 2.645, 19.846], [0.944, 6.444, 21.859], [6.19, 3.956, 23.616], [7.938, 9.171, 21.664], [9.691, 5.332, 22.146], [4.443, 2.664, 23.248], [5.35, 4.558, 15.764], [1.047, 3.913, 19.508], [2.683, 1.246, 18.327], [7.903, 10.144, 17.928], [7.941, 6.447, 21.856], [8.019, 7.325, 18.435], [2.682, 5.207, 20.003], [0.944, 3.918, 21.667], [2.631, 7.981, 19.565], [6.051, 2.635, 19.561], [9.145, 7.428, 16.739], [0.957, 9.16, 19.445], [3.755, 3.408, 15.838], [2.693, 1.516, 23.674], [2.691, 3.957, 23.625], [4.086, 2.753, 17.725], [7.828, 3.809, 19.507], [9.686, 1.517, 23.674], [2.693, 6.768, 23.674], [4.448, 5.28, 18.13], [9.678, 10.142, 19.974], [6.444, 1.115, 18.195], [9.648, 0.926, 15.962], [6.191, 9.208, 23.622], [7.942, 1.199, 21.848], [4.441, 6.446, 21.855], [4.586, 7.79, 17.915], [9.689, 0.081, 22.147], [2.9, 6.535, 18.233], [6.19, 6.765, 23.673], [9.691, 6.767, 23.672], [4.447, 9.17, 21.662], [4.438, 3.919, 21.665], [2.691, 0.082, 22.146], [0.774, 2.374, 18.291], [9.666, 4.659, 19.931], [0.94, 1.194, 21.863], [4.452, 9.134, 19.5], [4.443, 7.915, 23.246], [1.277, 5.133, 17.901], [2.692, 9.208, 23.615], [7.941, 2.665, 23.243], [4.4, 3.796, 19.524], [6.219, 5.181, 20.013], [7.941, 3.923, 21.661], [6.196, 1.514, 23.671], [7.94, 7.916, 23.248], [9.69, 3.959, 23.618], [6.194, 0.079, 22.146], [1.982, 4.269, 15.561], [2.954, 1.271, 16.069], [6.131, 6.522, 18.398], [7.867, 9.035, 19.572], [2.257, 6.773, 16.363], [0.941, 2.667, 23.251], [6.292, -0.139, 19.99], [2.692, 5.329, 22.151], [9.686, 9.208, 23.619], [6.104, 7.892, 19.884], [-0.035, 8.018, 18.17], [7.06, 10.283, 12.201], [4.566, 0.231, 15.052], [4.526, 0.147, 18.158], [8.422, 8.708, 15.454], [6.545, 1.263, 16.25], [7.655, 5.777, 13.348], [7.02, 7.461, 14.133], [7.23, 4.611, 17.708], [1.633, 5.292, 10.239], [9.016, 3.491, 12.866], [9.818, 0.942, 17.886], [7.971, 0.247, 15.197], [1.166, 1.267, 14.877], [1.179, -0.1, 17.928], [2.266, 9.641, 13.111], [3.163, 0.741, 12.142], [7.166, 6.441, 16.103], [4.227, 2.373, 11.552]]}, "run_times": ["melt and quench of 2 cells with the learned potential PET-MAD, 64 runs (162 atoms): 2,800 to 8,957 s each on 4 vCPUs (AMD EPYC, Intel Xeon).", "r²SCAN relaxation, 122 runs (162 atoms): 133 to 1,452 s each on 16 vCPUs (AMD EPYC, Intel Xeon).", "HSE06 single point, 2 runs (162 atoms): 422 to 810 s each on 16 vCPUs (AMD EPYC, Intel Xeon)."]}